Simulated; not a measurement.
{"material": "amorphous Si₂₉Ge₂₁Se₃₉Te₁₁", "family": "infrared chalcogenide glasses", "design": {"base": "Se", "second": "Ge", "second_percent": 21, "third": "Te", "third_percent": 11, "fourth": "Si", "fourth_percent": 29}, "nominal_atomic_percent": {"Ge": 21.0, "Se": 39.0, "Si": 29.0, "Te": 11.0}, "method": "One cell of this glass, which learned potentials quenched from the melt and DFT then relaxed. One cell's values scatter about the glass's. The melts were cooled under a load, which was chosen to bring six trial glasses near their measured densities. So fast a quench leaves more disorder than a real glass has, and the composition may really crystallise or unmix. VASP then calculated the cells in r²SCAN+rVV10 at one k-point, without spin. A cell counts as relaxed if no force is over 0.15 eV/Å. A learned potential proposes how the ions follow a strain or a field, and directions in which it slides are pinned. That can leave one cell's modulus a fifth too high. The moduli are Voigt's averages, an upper bound. Neighbours are counted within 0.4 Å of the sum of their covalent radii but not across four-membered rings, and their means are over the atoms. The mean bond length averages each kind of bond's median. The formation energy is from the elements' crystals and molecules, whose runs had their own cutoff and k-meshes, with no correction. The electrons' responses are plain r²SCAN's. The spectrum is of independent electrons on a finer mesh, with the empty bands raised by HSE06's shift. Tauc's line is fitted where α is 100,000 to 400,000 per cm. The index is at 1550 nm, from that spectrum alone. The index leaves out the defects' absorption, below the Tauc gap or under 0.25 eV in r²SCAN. A nearly gapless cell's index can be a fifth from the others'.", "check_against_measurements": {"summary": "Against measurements on chalcogenide films and glasses, this method's mean error, and its root-mean-square error in a change, were: density 3% low and 4% (32 cases, and 1 with no value); Young's modulus 14% low and 20% (32 cases); index 7% high and 11% (18 cases); dielectric constant κ 4% high and 24% (8 cases, and 2 with no value); Tauc gap 22% low and 29% (27 cases). Over amorphous materials of all sorts, they were 1% high and 2% for 50 bond lengths, and 1% high and 13% for 53 coordination numbers. Between like materials the Tauc gap did no better than predicting no change. There were too few cases to judge dielectric constant κ. No formation energy or thermal conductivity was compared.", "properties": {"density": {"bar": "met", "least_change_taken_as_resolved": "10%"}, "Young's modulus": {"bar": "missed, with an error in a change of 20%, against a bar of 13% and 44% for predicting no change", "least_change_taken_as_resolved": "22%"}, "refractive index": {"bar": "missed, with an error in a change of 11%, against a bar of 3.5% and 22% for predicting no change", "least_change_taken_as_resolved": "13%"}, "mean bond length": {"bar": "missed, with an error in a change of 2.7% among films, against a bar of 2% and 22% for predicting no change", "least_change_taken_as_resolved": "4%"}, "mean coordination number": {"bar": "missed, with an error in a change of 13% (15% among films), against a bar of 10% and 69% for predicting no change", "least_change_taken_as_resolved": "17%"}}, "failed": {"Tauc gap, between like materials": "an error in a change of 29%, against a bar of 9% and 24% for predicting no change"}}, "atoms_in_the_cell": {"Ge": 21, "Se": 39, "Si": 29, "Te": 11}, "density_g_per_cm3": 3.995, "youngs_modulus_gpa": 29.439, "mean_coordination": 2.96, "mean_bond_length_angstrom": 2.423, "formation_energy_ev_per_atom": -0.153, "static_dielectric_constant": 12.788, "refractive_index": 2.925, "tauc_gap_ev": 1.274, "bulk_modulus_gpa": 21.89, "shear_modulus_gpa": 11.537, "electronic_dielectric_constant": 7.988, "hse06_gap_between_levels_at_gamma_ev": 1.073, "failures": [], "structure_from_the_learned_potential": {"cubic_cell_side_angstrom": 14.111, "positions_angstrom": {"Ge": [[6.999, 9.854, 7.368], [3.586, 6.08, 12.19], [12.938, 8.164, 6.921], [10.47, 3.871, 8.602], [6.232, 9.628, 11.721], [13.385, 1.649, 8.796], [3.769, 9.1, 13.964], [6.718, 12.428, 7.161], [1.982, 4.91, 13.815], [0.991, 10.163, 8.961], [8.904, 0.636, 9.15], [1.995, 7.775, 11.432], [5.369, 0.791, 7.934], [9.481, 9.918, 6.99], [7.982, 9.494, 3.265], [6.65, 3.762, 10.312], [6.852, 8.515, 9.487], [9.597, 8.602, 4.891], [2.112, 13.841, 8.754], [4.579, 5.102, 10.176], [7.254, 2.31, 8.349]], "Se": [[11.418, 8.692, 1.35], [8.37, 9.286, 13.042], [0.297, 7.683, 13.142], [0.136, 12.67, 9.875], [13.867, 10.771, 6.765], [0.253, 12.332, 13.768], [13.805, 0.169, 2.744], [9.046, 11.499, 1.989], [6.049, 2.022, 2.892], [5.105, 5.283, 4.762], [12.258, 0.053, 6.869], [2.387, 10.756, 4.695], [13.14, 1.714, 13.342], [5.86, 1.959, 11.643], [5.368, 7.518, 13.034], [2.558, 3.487, 7.2], [10.92, 11.766, 9.085], [10.648, 5.035, 4.53], [12.831, 3.623, 2.344], [2.527, 0.3, 5.273], [11.306, 11.816, 12.329], [0.808, 9.487, 2.017], [12.027, 5.366, 11.484], [10.388, 1.272, 4.061], [8.02, 5.645, 7.105], [2.55, 6.197, 1.786], [3.139, 0.096, 1.357], [5.677, 12.511, 4.775], [12.125, 11.079, 3.869], [3.667, 3.121, 14.042], [9.212, 3.582, 1.26], [13.074, 8.985, 10.03], [9.319, 0.78, 13.398], [3.071, 13.906, 11.03], [1.215, 7.552, 7.516], [9.061, 12.426, 5.892], [2.386, 3.241, 3.498], [3.575, 11.862, 7.923], [1.038, 3.511, 10.702]], "Si": [[4.533, 10.62, 1.628], [14.088, 2.023, 1.305], [10.094, 5.641, 10.21], [3.496, 12.423, 5.736], [1.232, 13.019, 1.619], [8.046, 11.298, 13.972], [2.335, 2.227, 1.444], [10.161, 13.356, 7.638], [12.884, 12.274, 8.116], [2.321, 11.119, 2.431], [8.751, 3.489, 6.963], [7.044, 5.744, 3.597], [9.3, 3.171, 4.712], [11.655, 8.796, 3.659], [4.286, 1.413, 10.07], [10.958, 2.287, 2.081], [8.815, 6.331, 5.043], [7.746, 3.591, 3.022], [12.158, 12.548, 0.235], [11.333, 10.93, 1.75], [3.056, 3.39, 9.44], [4.567, 3.103, 4.263], [9.247, 12.759, 12.603], [5.777, 10.339, 3.718], [1.835, 7.983, 0.677], [13.701, 5.17, 9.912], [3.968, 1.877, 6.238], [0.469, 7.334, 9.654], [11.377, 0.704, 0.342]], "Te": [[7.244, 7.467, 1.743], [12.886, 4.254, 7.622], [4.815, 7.116, 8.599], [2.949, 10.2, 11.669], [5.811, 12.413, 0.323], [13.484, 7.339, 4.417], [7.789, 12.775, 10.527], [9.569, 8.027, 9.466], [8.384, 4.897, 11.895], [5.453, 8.634, 5.55], [10.989, 1.859, 10.302]]}}, "structure_relaxed_by_dft": {"cubic_cell_side_angstrom": 14.154, "positions_angstrom": {"Ge": [[7.242, 9.817, 7.309], [3.601, 6.102, 12.225], [12.797, 8.459, 7.073], [10.501, 3.883, 8.611], [6.263, 9.669, 11.609], [13.386, 1.579, 8.825], [3.814, 9.196, 14.015], [6.921, 12.351, 7.148], [1.94, 4.955, 13.826], [1.091, 10.132, 8.873], [8.884, 0.658, 9.125], [2.055, 7.867, 11.471], [5.34, 0.837, 7.974], [9.768, 9.78, 6.956], [7.94, 9.442, 3.214], [6.675, 3.833, 10.344], [6.969, 8.504, 9.449], [9.581, 8.559, 4.813], [2.311, 13.914, 8.76], [4.582, 5.179, 10.162], [7.209, 2.379, 8.39]], "Se": [[11.522, 8.687, 1.295], [8.343, 9.291, 13.019], [0.364, 7.809, 13.218], [0.07, 13.173, 9.895], [13.918, 10.982, 6.825], [0.224, 12.245, 13.852], [13.817, 0.087, 2.775], [9.062, 11.444, 1.952], [6.002, 1.988, 2.994], [5.085, 5.329, 4.71], [12.255, 0.124, 6.845], [2.468, 10.85, 4.777], [13.156, 1.631, 13.394], [5.839, 2.08, 11.718], [5.372, 7.597, 13.021], [2.409, 3.553, 7.265], [10.963, 11.886, 9.143], [10.671, 4.986, 4.545], [12.781, 3.522, 2.337], [2.645, 0.339, 5.324], [11.307, 11.723, 12.408], [0.963, 9.38, 2.269], [12.069, 5.394, 11.519], [10.356, 1.199, 4.089], [7.996, 5.673, 7.064], [2.689, 6.201, 1.706], [3.09, 0.065, 1.348], [5.803, 12.516, 4.807], [12.123, 11.038, 3.868], [3.577, 3.092, 14.042], [9.146, 3.463, 1.288], [13.124, 9.073, 10.067], [9.369, 0.723, 13.381], [3.119, 14.024, 11.092], [1.203, 7.823, 7.598], [9.204, 12.327, 5.879], [2.332, 3.219, 3.507], [3.648, 11.83, 7.967], [0.994, 3.556, 10.754]], "Si": [[4.565, 10.692, 1.656], [14.089, 1.935, 1.329], [10.123, 5.61, 10.266], [3.618, 12.51, 5.802], [1.212, 12.99, 1.646], [8.04, 11.292, 13.987], [2.293, 2.211, 1.447], [10.183, 13.404, 7.621], [12.924, 12.468, 8.195], [2.36, 11.146, 2.508], [8.743, 3.514, 6.995], [7.051, 5.708, 3.56], [9.315, 3.129, 4.749], [11.649, 8.75, 3.627], [4.286, 1.538, 10.111], [10.913, 2.182, 2.084], [8.824, 6.294, 4.996], [7.718, 3.519, 3.089], [12.171, 12.513, 0.238], [11.37, 10.905, 1.743], [3.002, 3.465, 9.488], [4.509, 3.14, 4.316], [9.258, 12.735, 12.607], [5.801, 10.376, 3.733], [1.922, 8.039, 0.716], [13.739, 5.216, 9.933], [3.963, 2.028, 6.361], [0.467, 7.405, 9.741], [11.389, 0.614, 0.336]], "Te": [[7.199, 7.389, 1.692], [12.842, 4.49, 7.632], [4.878, 7.17, 8.556], [2.989, 10.314, 11.746], [5.855, 12.479, 0.362], [13.413, 7.357, 4.603], [7.786, 12.837, 10.536], [9.708, 7.958, 9.469], [8.422, 4.903, 11.976], [5.598, 8.611, 5.536], [10.987, 1.856, 10.299]]}}, "run_times": ["melt and quench on a learned NEP in LAMMPS, and an anneal on PET-MAD-S 1.6, 6 runs (100 atoms): 1,300 to 1,355 s each on 4 vCPUs (AMD EPYC).", "r²SCAN+rVV10 relaxation in VASP, 6 runs (100 atoms): 334 to 1,159 s each on 16 vCPUs (AMD EPYC, Intel Xeon).", "r²SCAN response to a field in VASP, 3 runs (100 atoms): 1,399 to 3,438 s each on 16 vCPUs (AMD EPYC).", "r²SCAN+rVV10 force constants in VASP, 3 runs (100 atoms): 409 to 553 s each on 16 vCPUs (AMD EPYC, Intel Xeon).", "r²SCAN+rVV10 elastic constants in VASP, 6 runs (100 atoms): 565 to 1,793 s each on 16 vCPUs (AMD EPYC, Intel Xeon).", "HSE06 levels in VASP, 4 runs (100 atoms): 131 to 229 s each on 16 vCPUs (AMD EPYC, Intel Xeon).", "r²SCAN optical spectrum in VASP, 4 runs (100 atoms): 333 to 775 s each on 16 vCPUs (AMD EPYC, Intel Xeon).", "r²SCAN response to a field in VASP, with no result: 5,900 s on 16 vCPUs (AMD EPYC)."]}